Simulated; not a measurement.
{"property": "capture of carriers at a defect's level", "host": "silicon", "formula": "Si", "space_group": "Fd-3m", "defect": "vanadium (V, which isn't a vacancy) on a site of Si", "symbol": "V_Si", "level": "(0/-1)", "series": ["Capture at the levels of V_Si in silicon", "Capture at the (0/-1) level of V_Si in silicon, alone and with a neighbouring defect", "Capture at the (0/-1) level of defects on a site of Si in silicon", "Capture at the (0/-1) level of V on a group-IV site, in several hosts"], "method": "Every value is calculated by DFT, and not measured, in our plane-wave PAW DFT code. Each is under its method's name: the screened hybrid HSE06; DD-r²SCAN, which is r²SCAN with a share of 1/ε∞ = 0.089 of unscreened exact exchange; the middle-range hybrid HISS; or plain r²SCAN, whose gap is too narrow. The cell has 216 sites, on r²SCAN's lattice, with a shifted 2×2×2 k-mesh and smooth cutoffs centred on 360 eV (HSE06 and HISS) and 390 eV (DD-r²SCAN and r²SCAN). Each charge's start came from a search of many sites, shapes and spins in r²SCAN and HSE06. HSE06 relaxed those starts. To find two states that a downhill path joins, one charge's structure is then given the other charge and relaxed. Each method relaxed both states at those spins, and followed each along the line through the minima, with closed shells kept unpolarised. Lower electronic states were searched for at both minima's structures, and not at the other points. The points take a looser SCF tolerance than the default, which moved a test's energy by under 0.2 meV. Where the carrier leaves its orbital on the defect, the difference of the two curves is extended as a straight line. Levels have Kumagai and Oba's correction (Phys. Rev. B 89, 195205), and count from that method's own band edges. Cross-sections follow Alkauskas, Yan and Van de Walle (Phys. Rev. B 90, 075202), on each method's anharmonic curves. All take HSE06's electron–phonon coupling with the bands within 26 meV of the edge, uncorrected for the cell's charge, and a point charge's Sommerfeld factor at HSE06's harmonic mean mass. That analysis is by our own code. There is no spin–orbit coupling, dispersion term, vibrational entropy or narrowing of the gap by vibrations.", "lab_check": {"result": "This kind missed most of the marks that were set before it was compared with measurements. Only its levels passed. The figures are HSE06's, mostly for Si, Ge and GaN, and no gate oxide or silicon nitride was checked.", "levels": "Passed in HSE06 and DD-r²SCAN, and missed in the other two. 55 of 57 were found, and missed by 0.13 eV on average (10% of the gap), and by up to 0.67. DD-r²SCAN's missed by 0.13, HISS's by 0.18 and r²SCAN's by 0.28. Differences within a host missed by 0.14 eV, which is 90% of their mean size, though those over 0.2 eV had the right sign in 93% of pairs. The only three in oxides (Ga₂O₃ and ZnO) were all about 0.4 eV too shallow (34 to 71% of their depth). HSE06's gaps of GaN and AlN are 8% too narrow, and the other hybrids' 5 to 16% too wide. Oxides' gaps may be further off.", "relaxation_energies": "Missed. 20 were too large by 0.17 eV on average (53% of the measured mean), as an offset and not a factor, and the other hybrids' were larger still. In GaN about 0.07 eV of that comes from how the measured ones are defined. Changes within a host were good to 28%, and those over 0.1 eV had the right sign in 96% of pairs. Ten phonon energies were 37% too low, largely as they leave out the ions beyond the cell.", "light": "Missed. All 16 energies were too low, by 0.45 eV on average (17%; DD-r²SCAN's missed by 12% and HISS's by 11%) and by up to 1.3 in ZnO, though changes over 0.2 eV within a host all had the right sign. Ten widths in GaN were within 11% on average, but their order was unreliable.", "cross_sections": "Missed badly. 30 of 44 got a value. The 16 that release under three times their relaxation energy were off by a median factor of 10, and by up to 10⁵. The other 14 were off by a median factor of about 6,000, and by up to 10¹⁰ or more, nearly all too low, as were all 7 at attractive centres.", "barriers": "Missed. The cross-sections' own had a value for only 11, which missed by 0.02 eV on average, or as much as their size. Of the 16 classical barriers on the curves, 8 were under 0.1 eV, and the rest were 0.12 to 2.3 eV. So a high barrier or a small cross-section here doesn't show that the real capture is slow."}, "known_error": "A random sample, of 69 levels of 25 defects, was repeated in HSE06 in a cell about twice as large, at one k-point. In gaps over 2 eV the levels moved by 0.3% of the gap on average, the relaxation energies by 1.5% of their mean and the barriers by 5% of theirs. In narrower gaps those were 1.3%, 7% and 27%, the last mostly in a few cases. Cross-sections typically moved under twofold, but at worst by over 10⁵ (in Ge). By the later, fuller set of those repeats, about one in nine distances between the minima, and one in seven Huang–Rhys factors, moved by 10% or more. Searching 26 crossings in all coordinates changed their barriers by about 20% of their mean, and lowered 5 by over 0.1 eV. In a small cell, VASP's HSE06 repeated 172 sums of the two relaxation energies to 0.3% of their mean in the wider gaps, and to 0.5% in the narrower. In one more it ended in another electronic state, and was 55% higher. A barrier that rests on an extended curve is rough. Searching 47 defects again, with three times the random moves, found a state that was over 0.1 eV lower at 5 of their 154 stable charges (3%), all in oxides.", "definitions": "Q is the mass-weighted distance along the straight line from the higher charge's minimum (x = 0) to the lower's (x = 1). A charge's relaxation energy is its energy at the other's structure above its own minimum. Its phonon energy is from the cell's curvature along Q about that minimum, and its Huang–Rhys factor counts the phonons in its relaxation. A barrier on the curves is the least classical energy at which the two states meet, with the carrier at its band's edge. Tunnelling or a crossing off the line can make a real activation energy far lower, and a repulsive centre's field adds to it. Marcus's is (released − λ)²/4λ, for the mean relaxation energy λ, where the two are within twofold. A capture is inverted if it releases more than the final charge's relaxation energy. Light's energies are vertical ones, between the level and that band's edge. They're given where they lie in the gap and both charges keep the carrier on the defect, and don't show that it glows. A width is at half height, for a Gaussian. It takes one vibration along the line for all those in the cell, and so is narrower than they would give wherever soft and stiff ones both take part. A cross-section is for direct capture by many phonons alone, into one final structure, and is the coefficient over √(3kT/m), with the density-of-states mass. It leaves out capture through excited or hydrogen-like states, other vibrations, Auger capture and light, so a real one can be far larger. The carrier is taken to be in its band, though many oxides trap holes by themselves. A host's atom between the sites, with an empty site beside it, has sometimes just swung aside by about 1 Å, with its bonds whole. A small v is a vacancy.", "notes_with_values_in_HSE06_unless_they_name_another_method": ["Some of these results are doubtful; see the notes after them."], "band_gap_eV": {"HSE06": 1.14, "DD-r²SCAN": 1.15, "HISS": 1.42, "r²SCAN": 0.77}, "level_above_valence_band_eV": {"HSE06": 0.22, "DD-r²SCAN": 0.22, "HISS": 0.32, "r²SCAN": 0.1}, "distance_between_the_minima_u½Å": {"HSE06": 0.66, "DD-r²SCAN": 0.64, "HISS": 0.62, "r²SCAN": 0.62}, "longest_move_of_an_atom_Å": {"HSE06": 0.03, "DD-r²SCAN": 0.03, "HISS": 0.03, "r²SCAN": 0.03}, "states": [{"charge": 0, "net_spin_μB": 1, "structure_in_HSE06": "One V lies on a 4-fold site of Si, with 4 Si at 2.45 Å.", "relaxation_energy_eV": {"HSE06": 0.04, "DD-r²SCAN": 0.03, "HISS": 0.04, "r²SCAN": 0.03}, "phonon_energy_meV": {"HSE06": 26, "DD-r²SCAN": 26, "HISS": 30, "r²SCAN": 26}, "Huang_Rhys_factor": {"HSE06": 1.4, "DD-r²SCAN": 1.3, "HISS": 1.4, "r²SCAN": 1.2}}, {"charge": -1, "net_spin_μB": 2, "structure_in_HSE06": "One V lies on a 4-fold site of Si, with 4 Si at 2.45 Å.", "relaxation_energy_eV": {"HSE06": 0.04, "DD-r²SCAN": 0.04, "HISS": 0.04, "r²SCAN": 0.03}, "phonon_energy_meV": {"HSE06": 27, "DD-r²SCAN": 27, "HISS": 30, "r²SCAN": 26}, "Huang_Rhys_factor": {"HSE06": 1.4, "DD-r²SCAN": 1.3, "HISS": 1.4, "r²SCAN": 1.2}}], "electron_capture": {"reaction": "V_Si(0) + e⁻ → V_Si(-1)", "centre": "neutral", "energy_released_eV": {"HSE06": 0.92, "DD-r²SCAN": 0.93, "HISS": 1.1, "r²SCAN": 0.68}, "barrier_on_the_curves_eV": {"HSE06": "over 2.5", "DD-r²SCAN": "over 2.5", "HISS": "over 2.5", "r²SCAN": "over 2.5"}, "Marcus's_barrier_eV": {"HSE06": "over 2.5", "DD-r²SCAN": "over 2.5", "HISS": "over 2.5", "r²SCAN": "over 2.5"}, "emitted_light_eV": {"HSE06": 0.89, "DD-r²SCAN": 0.89, "HISS": 1.06, "r²SCAN": 0.65}, "its_width_at_0_K_eV": {"HSE06": 0.07, "DD-r²SCAN": 0.07, "HISS": 0.08, "r²SCAN": 0.07}, "absorbed_light_that_frees_the_carrier_eV": {"HSE06": 0.96, "DD-r²SCAN": 0.96, "HISS": 1.14, "r²SCAN": 0.71}, "doubts_on_the_cross_section": "In HSE06 the capture releases over three times its relaxation energy, where one vibration gives far too little, and other routes usually take over.", "direct_multiphonon_cross_section_at_300_K_cm²": {"HSE06": "under 1e-24", "DD-r²SCAN": "under 1e-24", "HISS": "under 1e-24", "r²SCAN": "under 1e-24"}, "in_HSE06": {"coupling_eV_per_u½Å": 0.023, "coupling_taken_at": "V_Si(0)", "Sommerfeld_factor_at_300_K": 1.0}}, "hole_capture": {"reaction": "V_Si(-1) + h⁺ → V_Si(0)", "centre": "attractive", "energy_released_eV": {"HSE06": 0.22, "DD-r²SCAN": 0.22, "HISS": 0.32, "r²SCAN": 0.1}, "barrier_on_the_curves_eV": {"HSE06": 0.24, "DD-r²SCAN": 0.27, "HISS": 0.52, "r²SCAN": 0.04}, "Marcus's_barrier_eV": {"HSE06": 0.23, "DD-r²SCAN": 0.24, "HISS": 0.47, "r²SCAN": 0.03}, "emitted_light_eV": {"HSE06": 0.18, "DD-r²SCAN": 0.18, "HISS": 0.28, "r²SCAN": 0.07}, "its_width_at_0_K_eV": {"HSE06": 0.07, "DD-r²SCAN": 0.07, "HISS": 0.08}, "absorbed_light_that_frees_the_carrier_eV": {"HSE06": 0.25, "DD-r²SCAN": 0.25, "HISS": 0.36, "r²SCAN": 0.13}, "doubts_on_the_cross_section": "In HSE06 the capture releases over three times its relaxation energy, where one vibration gives far too little, and other routes usually take over. The coupling along the line is very weak, as it is where symmetry forbids it, so other vibrations, or a band just past the edge, may carry the capture. An attractive centre often captures much faster through its hydrogen-like states.", "direct_multiphonon_cross_section_at_300_K_cm²": {"HSE06": 4.5e-21, "DD-r²SCAN": 3.3e-21, "HISS": 7.2e-23, "r²SCAN": 1.7e-19}, "its_range_among_the_hybrids_in_decades": 1.8, "in_HSE06": {"coupling_eV_per_u½Å": 0.0, "coupling_taken_at": "V_Si(0)", "Sommerfeld_factor_at_300_K": 6.9, "coefficient_at_300_K_cm³_per_s": 7e-14, "cross_section_cm²": {"150 K": 2.1e-21, "450 K": 8.6e-21}, "its_activation_energy_near_300_K_eV": 0.04}}, "agreement_between_methods": {"the_level_lies": {"in the gap's lower half": "HSE06, DD-r²SCAN, HISS and r²SCAN"}, "the_lower_barrier_on_the_curves_is": {"the hole's": "HSE06, DD-r²SCAN, HISS and r²SCAN"}, "the_electron's_capture_is": {"inverted": "HSE06, DD-r²SCAN, HISS and r²SCAN"}, "the_hole's_capture_is": {"inverted": "HSE06, DD-r²SCAN, HISS and r²SCAN"}, "range_of_λ_among_the_hybrids_as_percent_of_its_mean": 18}, "atoms_in_HSE06": {"orbital_that_takes_the_carrier": "By Löwdin's projections at x = 0.5 and one k-point, which can make like atoms differ, it has 89% on V1 (mostly d), and 1% on the half of the atoms that is furthest from the defect.", "bonds_and_near_distances_that_change_most_Å_from_0_to_-1": ["Si5–Si4 2.357 → 2.341", "Si8–Si3 2.357 → 2.341", "Si6–Si2 2.357 → 2.341", "Si7–Si1 2.357 → 2.341", "Si5–Si10 2.360 → 2.346", "Si9–Si8 2.360 → 2.346"], "columns": "atom | place at x = 0, in Å from the defect's middle | move to x = 1, in Å | moments at x = 0 and 1, in μB", "nearest_atoms": ["V1 | 0.00 0.00 0.00 | 0.00 0.00 0.00 | 1.55 2.07", "Si1 | 1.41 -1.44 -1.41 | 0.01 0.02 -0.01 | -0.06 0.00", "Si2 | 1.41 1.44 1.41 | 0.01 -0.02 0.01 | -0.06 0.00", "Si3 | -1.41 -1.44 1.41 | -0.01 0.02 0.01 | -0.06 0.00", "Si4 | -1.41 1.44 -1.41 | -0.01 -0.02 -0.01 | -0.06 0.00", "Si5 | -2.72 -0.01 -2.72 | -0.01 0.02 -0.01 | -0.01 0.00", "Si6 | 2.72 -0.01 2.72 | 0.01 0.02 0.01 | -0.01 0.00", "Si7 | 2.72 0.01 -2.73 | 0.01 -0.02 -0.01 | -0.01 0.00", "Si8 | -2.72 0.01 2.72 | -0.01 -0.02 0.01 | -0.01 0.00", "Si9 | -4.09 -1.36 4.09 | -0.01 0.00 0.01 | -0.01 0.00", "Si10 | -4.09 1.36 -4.09 | -0.01 0.00 -0.01 | -0.01 0.00"]}, "curves_in_HSE06": {"columns": "x | Q in u½Å | the cell's energy in eV above its own minimum, of V_Si(0) | of V_Si(-1). Brackets mark a point that the curve leaves out, as one charge's electrons are changing their state there or before it, and a dash one that wasn't obtained.", "points": ["-8.66 | -5.68 | 2.591 | 3.270", "-6.31 | -4.14 | 1.394 | 1.900", "-4.10 | -2.69 | 0.597 | 0.937", "-1.97 | -1.29 | 0.139 | 0.321", "0.00 | 0.00 | 0.000 | 0.036", "0.50 | 0.33 | 0.009 | 0.009", "1.00 | 0.66 | 0.036 | 0.000", "2.96 | 1.94 | 0.316 | 0.141", "5.04 | 3.30 | 0.918 | 0.600", "7.17 | 4.70 | 1.855 | 1.399", "9.41 | 6.17 | (3.051) | 2.597"]}, "host_crystal": {"primitive_cell_Å": ["0.0000 2.7221 -2.7221", "-2.7221 -2.7221 0.0000", "0.0000 2.7221 2.7221"], "supercell_matrix": [[-3, -6, -3], [-3, 0, 3], [-3, 0, -3]], "nearest_image_Å": 16.3, "means_over_directions_in_HSE06": {"optical_permittivity": 11.22, "static_permittivity": 11.2}, "masses_of_one_band_and_valley_in_HSE06": {"electron": {"density_of_states": 0.32, "harmonic_mean": 0.26}, "hole": {"density_of_states": 0.57, "harmonic_mean": 0.22}}}, "notes_on_the_results": {"notes_with_values_in_HSE06_unless_they_name_another_method": ["In the search for starts V_Si(0) had another spin within 0.1 eV, so its spin is undecided."]}, "run_times": ["HSE06 relaxation and search for lower electronic states in our DFT code, 3 runs (216 atoms): 37 to 61 s each on one H200.", "HSE06 in our DFT code: both charges' relaxations, the points of both curves, and the searches for lower electronic states (216 atoms): 412 s on one H200.", "HSE06 relaxation of the perfect supercell, and band edges in the primitive cell, in our DFT code (216 atoms): 15 s on one H200.", "HSE06 electron–phonon couplings with the band edges in our DFT code (216 atoms): 316 s on one H200.", "DD-r²SCAN in our DFT code: both charges' relaxations, the points of both curves, and the searches for lower electronic states (216 atoms): 527 s on one H200.", "DD-r²SCAN relaxation of the perfect supercell, and band edges in the primitive cell, in our DFT code (216 atoms): 20 s on one H200.", "HISS in our DFT code: both charges' relaxations, the points of both curves, and the searches for lower electronic states (216 atoms): 393 s on one H200.", "HISS relaxation of the perfect supercell, and band edges in the primitive cell, in our DFT code (216 atoms): 27 s on one H200.", "r²SCAN in our DFT code: both charges' relaxations, the points of both curves, and the searches for lower electronic states (216 atoms): 2,804 s on 32 vCPUs (AMD EPYC).", "r²SCAN relaxation of the perfect supercell, and band edges in the primitive cell, in our DFT code (216 atoms): 44 s on 32 vCPUs (AMD EPYC)."]}